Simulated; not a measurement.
{"formula": "InNb3(PO4)6", "space_group": "R3", "property": "spin–orbit splittings at the band edges", "method": {"name": "r²SCAN with spin–orbit coupling", "program": "dft", "known_error": "In our tests on 11 semiconductors with no atom heavier than tellurium, r²SCAN's split-off energies were typically 5% under the measured ones (in Carrier and Wei, arXiv:cond-mat/0403409), while its gaps are usually too narrow, and its spin splittings have had only one test against measurement (Sakano et al., arXiv:1205.3005)."}, "notes": ["The bands, and so the gap, were made self-consistent with spin–orbit coupling, with no atom moved.", "Coordinates of k are in the reciprocal axes of the conventional cell.", "The remaining notes are on the crystal's structure and ground state.", "In a wide-gap oxide of Ti, V, Nb, Ta, Mo or W, the gap in r²SCAN is typically 0 to 15% below the measured edge of absorption, by our tests."], "structure": {"cell": {"a": 8.691, "c": 22.373}, "sites": [["In", "3a", 0, 0, 0.0006], ["Nb", "3a", 0, 0, 0.2186], ["Nb", "3a", 0, 0, 0.5009], ["Nb", "3a", 0, 0, 0.7171], ["P", "9b", 0.0019, 0.7181, 0.1087], ["P", "9b", 0.0557, 0.3834, 0.2763], ["O", "9b", 0.0058, 0.8136, 0.4545], ["O", "9b", 0.0174, 0.1902, 0.2689], ["O", "9b", 0.0531, 0.8432, 0.7647], ["O", "9b", 0.0616, 0.8388, 0.0558], ["O", "9b", 0.1589, 0.481, 0.2199], ["O", "9b", 0.1594, 0.6873, 0.8322], ["O", "9b", 0.1704, 0.4432, 0.6143], ["O", "9b", 0.1803, 0.4631, 0.3308]], "relaxed_in": "r²SCAN", "starting_structure": "a guess, made by putting other elements into another crystal's structure, and relaxing or resizing it with learned potentials"}, "values": {"r²SCAN_gap_without_the_coupling_eV": 3.52, "r²SCAN_gap_with_the_coupling_eV": 3.5, "valence_top_at": "near k = (0, 0, 0.31)", "conduction_bottom_at": "near k = (0.02, 0.02, 1.5)", "valence_spin_splitting_meV": 12, "valence_spin_splitting_coefficient_α_eV_Å": 0.2, "conduction_spin_splitting_meV": 3, "conduction_spin_splitting_coefficient_α_eV_Å": 0.06}, "ground_state": {"method": "r²SCAN", "program": "dft", "energy_above_hull_meV_per_atom": 0, "magnetic_order": "none"}, "notes_on_the_results": {"notes": ["Without the coupling, neither edge is a threefold level that lies clear of the other bands, so no split-off energy is given.", "Spins at the valence edge: the band's two branches lie 12 meV apart. The edge lies 0.088 Å⁻¹ from Γ, where time reversal makes them meet, and 8.8 meV higher than the band there. Near Γ they part by 2αk, with a linear coefficient α of 0.20 eV Å along [0 0 1] and next to nothing across it. The spins keep mostly to one axis, along [0 0 1]. Their component along it makes up 100% of their squared length, with each direction of k weighted by its splitting squared.", "Spins at the conduction edge: the band's two branches lie 3.4 meV apart. The edge lies 0.030 Å⁻¹ from the zone-boundary point k = (0, 0, 1.5), where time reversal makes them meet, and under 1 meV lower than the band there. Near that point they part by 2αk, with a linear coefficient α of 0.06 eV Å across [0 0 1] and next to nothing along it. The spins mix Rashba's pattern with a radial one. Their component along any one axis makes up at most 49% of their squared length, with each direction of k weighted by its splitting squared."]}, "run_times": {"this_property": ["r²SCAN+SOC single point with band energies (34 atoms, 25 k-points, with a search for the band edges): 14 min on 16 vCPUs (AMD EPYC)."]}}